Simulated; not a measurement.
{"formula": "Tl3CaCu2F9", "space_group": "C2", "property": "electric field gradients and quadrupole couplings", "method": {"name": "r²SCAN+U (U = 3 eV on Cu)", "program": "dft", "known_error": "In our tests on 74 crystals, none a known magnet or with a U, 83 quadrupole couplings lay typically 10% from the measured ones, but small ones can be far off, and in four salts with nearly degenerate d orbitals Fe's Mössbauer splittings were mostly 1.6 to 3 times too large."}, "notes": ["The gradients are for atoms at rest. Vzz is the tensor's principal value of largest size. A coupling is the size of eQVzz/h, for the isotope's tabulated quadrupole moment Q (Stone, IAEA, INDC(NDS)-0833, 2021). A site's number counts its element's sites in the structure's order.", "Spin–orbit coupling is left out, which can move the gradients at and beside Tl. In our tests it moved some heavy elements' by next to nothing, and Bi's in Bi₂Se₃ by over half.", "We haven't compared a gradient at Tl1 and Tl2 with measurement, so the known error doesn't cover it.", "The gradients are those of the magnetic state, whose order, uneven filling of the orbitals or slight distortion can give a site a gradient or an asymmetry that the structure's symmetry forbids. Where it makes a site's atoms differ, the largest is given. An NQR line leaves out the hyperfine field of that order, which would split it.", "The remaining notes are on the crystal's structure and ground state.", "In our tests on five chlorides and bromides, the gap in r²SCAN with a U was up to 1.5 eV too narrow. We have tested no fluoride, whose gap may be several eV too narrow.", "r²SCAN+U can choose the wrong magnetic order, or give one to a crystal that really has none.", "Where Cu is beyond divalent, the gap and the moments can be false: r²SCAN with a U gave both to LaCuO₃, whose films are paramagnetic metals (Wang et al., arXiv:2504.07369, 2025).", "With a U, an order of the d orbitals can distort a crystal far more than it really does."], "caution": "Some of these results are doubtful; see the notes after them.", "structure": {"cell": {"a": 10.216, "b": 6.073, "c": 7.368, "beta": 92.49}, "sites": [["Tl", "2a", 0, 0, 0], ["Tl", "4c", 0.1675, 0.4718, 0.6831], ["Ca", "2b", 0, 0.9686, 0.5], ["Cu", "4c", 0.1603, 0.4876, 0.1645], ["F", "2a", 0, 0.5035, 0], ["F", "4c", 0.0746, 0.2286, 0.3237], ["F", "4c", 0.0872, 0.7121, 0.3138], ["F", "4c", 0.1814, 0.9884, 0.6802], ["F", "4c", 0.2363, 0.2803, 0.0068]], "relaxed_in": "r²SCAN+U (U = 3 eV on Cu)", "starting_structure": "a calculated one from the Alexandria database"}, "values": {"sites": {"Tl1": {"Vzz_1e21_V_per_m2": -1.87, "asymmetry": 0.57}, "Tl2": {"Vzz_1e21_V_per_m2": 3.08, "asymmetry": 0.85}, "Ca": {"Vzz_1e21_V_per_m2": -0.66, "asymmetry": 0.85, "isotope": "43Ca", "quadrupole_coupling_size_MHz": 0.655, "highest_NQR_line_MHz": 0.129}, "Cu": {"Vzz_1e21_V_per_m2": -24.0, "asymmetry": 0.42, "Vzz_axis": "at 88° to its shortest bond (to F)", "isotope": "63Cu", "quadrupole_coupling_size_MHz": 128, "highest_NQR_line_MHz": 65.8}, "F1": {"Vzz_1e21_V_per_m2": 12.1, "asymmetry": 0.06}, "F2": {"Vzz_1e21_V_per_m2": 2.38, "asymmetry": 0.12}, "F3": {"Vzz_1e21_V_per_m2": 7.96, "asymmetry": 0.14}, "F4": {"Vzz_1e21_V_per_m2": 7.33, "asymmetry": 0.11}, "F5": {"Vzz_1e21_V_per_m2": 9.2, "asymmetry": 0.14}}}, "ground_state": {"method": "r²SCAN+U", "program": "dft", "energy_above_hull_meV_per_atom": 22, "magnetic_order": "antiferromagnetic"}, "notes_on_the_results": {"notes": ["By Löwdin's projections, Cu's d orbitals hold 9.16 electrons, and dxy + dx²−y² − (dxz + dyz)/2 − dz² is −0.76, with z along the axis of Vzz. These counts move charge from anions to cations, so they compare only between sites with like neighbours, and to about 0.03 electron. A positive imbalance makes Vzz more positive, but uneven p orbitals, which aren't counted, often outweigh it.", "Where the asymmetry is near 1, Vzz's sign and axis say little.", "The remaining notes are on the crystal's structure and ground state.", "The crystal's relaxation began in space group P-3m1 with 15 atoms in the primitive cell, and didn't keep that symmetry.", "The electrons with a U may settle in several states, and this is the lowest that a search found in this cell."]}, "run_times": {"this_property": ["r²SCAN+U single point with electric field gradients (30 atoms, 90 k-points, spin-polarised): 2.4 min on 16 vCPUs (Intel Xeon).", "r²SCAN+U single point (30 atoms, 90 k-points, spin-polarised): 2.5 min on 16 vCPUs (Intel Xeon).", "Together these used 78 vCPU-minutes."]}}